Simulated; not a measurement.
{"title": "HF breaking the last Si–O back bond of (*O)SiF₃, with NH₃ as the proton's relay, on amorphous SiO₂ with 1.4 free OH per nm² (after 2 HF), at site 2", "sort": "cleavage of the last back bond", "process": "chemical etching, by neutral molecules or atoms in a vacuum, with no ions, light or solvent", "equation": "(*O)SiF₃ + HF(g) + NH₃(g) → *OH + NH₃(g) + SiF₄(g)", "notation": "A star marks an atom that is bound to the rest of the solid, a dot a dangling bond, and (g) one molecule or atom in the gas.", "surface": "amorphous SiO₂ with 1.4 free OH per nm². On the reacting Si atom, F took the place of OH. The surface had already been through (*O)₃SiF + HF(g) → (*O)₂SiF₂ + *OH. Then came (*O)₂SiF₂ + HF(g) → (*O)SiF₃ + *OH. Each earlier step gave the lowest such product that a search found, whatever its barrier. The values are those of this slab's site 2 alone, and a glass's other sites can differ widely, even with the same formula.", "molecules": ["HF, hydrogen fluoride", "NH₃, ammonia"], "series": [{"series": "A molecule breaks one of a surface atom's bonds (the etchant: HF; the surface: amorphous SiO₂ with 1.4 free OH per nm²; the site: 2; the bond: to *O (a back bond); the atom's end groups: F₃; the atom's bonds to the solid: 1; the earlier steps: 2 × HF)", "what_changes": "the proton's relay", "here": "NH₃"}, {"series": "A molecule breaks one of a surface atom's bonds (the etchant: HF; the proton's relay: NH₃; the atom's end groups: F₃; the atom's bonds to the solid: 1; the earlier steps: 2 × HF; the kind of bond: one to the solid)", "what_changes": "the surface and its site", "here": "amorphous SiO₂ with 1.4 free OH per nm²; site 2; (*O)SiF₃; bond to *O (a back bond)"}, {"series": "A molecule breaks one of a surface atom's bonds (the etchant: HF; the proton's relay: NH₃; the surface: amorphous SiO₂ with 1.4 free OH per nm²; the site: 2; the atom's end groups at first: F; the kind of bond: one to the solid; the earlier steps' gas: HF)", "what_changes": "the number of earlier steps on that atom", "here": "2, (*O)SiF₃, bond to *O (a back bond)"}], "method": {"slab": "The slab was cut from a glass that the learned potential PET-MAD-S 1.6 quenched from the melt, and that r²SCAN+rVV10 relaxed to zero stress. Its lower part is held, and the cut bonds there are capped with H or OH. That potential chose which silanols to condense, and annealed the top, and r²SCAN+rVV10 then chose among several forms. For this record DFT relaxed all but the 34 held atoms of the slab's 98 (Si₂₉H₉O₅₇F₃), in a periodic cell of 12.05 by 12.04 Å at 91° (1.45 nm²) that is 27.5 Å high. The cell's sides and the held atoms' places were set beforehand, with our DFT code, another plane-wave PAW code.", "dft": "Plane-wave PAW DFT in VASP 6.6.1, with a cutoff of 500 eV, the Γ point alone, Gaussian smearing of 0.01 eV and a dipole correction. Each gas is one molecule in a box, at the same cutoff. The PAW datasets are VASP's F_GW_new, H_GW, N_GW_new, O_GW_new and Si, whose projectors are applied in real space on slabs. Structures were converged on r²SCAN+rVV10's own forces, to 0.03 eV/Å unless a doubt says otherwise, by our optimiser, in which a learned potential only chooses the next point. Each energy is then a single point from a fresh start, with its total moment held at a whole number. Where a closed shell on a slab had orbitals that polarise easily, or a narrow gap, a start with opposed moments was tried too, and a triplet if that won, if the gap was narrow or, in r²SCAN+rVV10, if one atom had filled and empty levels close together. A molecule with a small gap was tried at other total moments. Other methods began from r²SCAN+rVV10's moments, and on a slab kept an open shell's total. The lowest state is given, and that search can miss a lower one. The values in HSE06-D3(BJ), rev-vdW-DF2 and RPBE are such single points on r²SCAN+rVV10's structures, and not those methods' own minima or saddles. RPBE has no dispersion term, so can put a state that dispersion binds, as it does a large adsorbed molecule, far too high. Short launches in RPBE start each run, seed its spins, and print the charges of r²SCAN+rVV10's orbitals, which they then hold still. Their energies and forces, of which VASP can warn, aren't used. HSE06's exact exchange is on VASP's coarser grid (PRECFOCK = Fast), which by an estimate puts about 1% of such cases off by 0.02 to 0.05 eV, or over 10% of a small value.", "search": "Paths were searched with the potential PET-MAD (PET-MAD-S 1.6, learned from r²SCAN without spin), with D3(BJ) added. From 1 choice of reacting atoms it relaxed 179 poses with the bonds half made, tried to climb from 26 of them to saddles, and drove the bonds from 16 other starts, and found 3 paths, repeats included. 3 of the lowest paths were then tried in DFT. The record gives one that runs downhill from the gas if there is one, and otherwise the lowest, preferring those without side reactions. Each saddle has a negative curvature in DFT, and was followed down on both sides. A lower path, or another reaction altogether, may exist. Any barrier between the gas and the path's start wasn't searched for in DFT. Beside those counts, a second search from 36 new starts, with another learned potential, offered DFT no further path. The lowest product was also sought by a second search, from new starts. Adsorbed forms were then sought again, by 234 relaxations on PET-MAD, this time also keeping those in which a proton passes to a base. DFT relaxed 1 of the new forms.", "clusters": "A value “on a cluster” is the slab's in HSE06-D3(BJ), plus the named method's less HSE06-D3(BJ)'s on H17F4NO6Si5, which is cut from each structure around the reacting atoms, with H on its 13 cut bonds. A gas is its own cluster. Those runs are PySCF's, all-electron and scalar-relativistic (X2C), with density fitting and no counterpoise correction. The functionals are in x2c-TZVPPall with added diffuse functions, and the VV10 and rVV10 terms are evaluated on densities that were converged without them. Whatever the cluster leaves out, such as most of a molecule's binding by dispersion, stays the hybrid's. In six steps of deposition, ωB97M-V's values on a cluster lay a mean 0.07 eV (6%) from its values on the whole slab in our DFT code, mostly binding more, and 0.19 eV (25%) for one adsorption.", "zero_point_terms": "They are harmonic, from the vibrations of 12 atoms at and around the reacting bonds, with all the others held. DFT's are from central differences of 0.03 Å, which soften the turning of an X–H, so that a free H₂'s or HF's reads up to about 200i cm⁻¹. "}, "known_errors": ["Where 17 saddles from the same search were set against experiments, mostly for small molecules on silicon and metals, r²SCAN+rVV10's energy from the gas was off by 0.38 eV on average (70% of their mean size), and too low in 16. Against seven measured activation energies of eliminations from silanes, halodisilanes and germanes in the gas, r²SCAN+rVV10 with zero-point terms was off by 0.18 eV on average (8%), and missed our mark on the changes between like reactions (0.28 eV off, or about 100% of their mean size). On those molecules ωB97M-V (7%) and CCSD(T) (5%) met our marks. The highest step of one atom's removal didn't predict the measured activation energies of eight whole etches of Si and SiO₂, and missed our mark. Three of those, all by halogens or their atoms, had a stage for which no path to a stable product was found, and the other five were off by 0.8 eV on average (about 80%). These checks, and any counts of repeated searches, are from calculations in our DFT code, another code. The quickest 26 of 28 steps that were searched afresh in both codes had the same sort of outcome, though in one a search found only a part of the path. Their r²SCAN+rVV10 barriers and other energies differed by a mean 0.018 eV (under 2%), and by at most 0.05 eV but for two reaction energies (0.13 and 0.28 eV), whose searches probably found different products. The other 2 weren't compared.", "In a random 44 steps with a whole barrier, a harder search from another seed moved that by a mean 0.04 eV (3%), and lowered no highest saddle by over 0.05 eV, but in two it found only a barrier 0.3 or 0.5 eV (5 or 48%) higher. Of eight with a partial or stray path, it lowered one by 1.05 eV (75% of those barriers' mean). Of 11 with no barrier, it gave a saddle in one. ", "Energies are electronic ones, extrapolated to no smearing, with no zero-point, thermal or entropy terms and no spin–orbit coupling. They hold for this slab and coverage, and the slab's size wasn't varied for this case.", "A lower adsorbed form may still lie nearby. ", "A surface that earlier steps prepared may not be in its lowest form. "], "doubts": ["This is one patch of 1.5 nm² of one glass, whose sites differ from each other and from other patches'. It has strained small rings, and hollows about 5 Å deep. Its two silanols are a vicinal pair, with no hydrogen bond. One top Si is strongly flattened, and may be unusually reactive.", "Some of these results are doubtful; see the notes after them."], "reacting_bonds": {"mechanism_searched": "The reacting Si atom gains F, and the O atom from which it parts gains H. The proton goes by way of NH₃, which takes it and gives up one of its own.", "site_and_mechanism": "by a relay", "bonds_to_form": ["Si72–F99", "N101–H100", "O70–H102"], "bonds_to_break": ["F99–H100", "N101–H102", "Si72–O70"]}, "outcome": "One saddle was found on the path. The step's largest rise is from the path's start to the products apart.", "values": [{"quantity": "barrier, for a later part of the step", "definition": "The energy of the saddle less that of the path's start. Each method takes its own largest such value, among the sound states that it calculated, so in RPBE it's from the adsorbed complex to the saddle.", "eV": {"r²SCAN+rVV10": 0.4, "HSE06-D3(BJ)": 0.38, "rev-vdW-DF2": 0.35, "RPBE": 0.24, "ωB97M-V on a cluster": 0.42}, "agreement": "The slab's 3 methods with dispersion span 0.05 eV, or 13% of r²SCAN+rVV10's value.", "zero_point_term_to_add_eV": {"r²SCAN+rVV10": -0.14}}, {"quantity": "saddle's energy from the gas, for a later part of the step", "definition": "The energy of the saddle less that of the reactants apart. It's negative where the saddle lies below the gas's level.", "eV": {"r²SCAN+rVV10": -1.23, "HSE06-D3(BJ)": -0.97, "rev-vdW-DF2": -1.09, "RPBE": -0.15, "ωB97M-V on a cluster": -0.94}, "agreement": "The slab's 3 methods with dispersion agree on the sign, and span 0.26 eV, or 21% of r²SCAN+rVV10's value. RPBE, without dispersion, has the same sign as r²SCAN+rVV10.", "zero_point_term_to_add_eV": {"r²SCAN+rVV10": 0.14}}, {"quantity": "reverse barrier, for a part of the step", "definition": "The energy of the saddle less that of the path's end.", "eV": {"r²SCAN+rVV10": 0.06, "HSE06-D3(BJ)": 0.12, "rev-vdW-DF2": 0.06, "RPBE": 0.27, "ωB97M-V on a cluster": 0.12}, "agreement": "The slab's 3 methods with dispersion span 0.06 eV.", "zero_point_term_to_add_eV": {"r²SCAN+rVV10": -0.02}}, {"quantity": "largest rise", "definition": "Each method's own largest rise from one state to a later one, between the reactants and the products, among the states that it calculated. In r²SCAN+rVV10 it's from the path's start to the products apart.", "eV": {"r²SCAN+rVV10": 1.59, "HSE06-D3(BJ)": 1.38, "rev-vdW-DF2": 1.38, "RPBE": 0.24, "ωB97M-V on a cluster": 1.38}, "agreement": "The slab's 3 methods with dispersion span 0.21 eV, or 13% of r²SCAN+rVV10's value.", "zero_point_term_to_add_eV": {"r²SCAN+rVV10": -0.22}}, {"quantity": "adsorption energy", "definition": "The energy of the adsorbed complex less that of the reactants apart. It's negative where the gas binds, before it reacts. Only places near the reacting sites were searched.", "eV": {"r²SCAN+rVV10": -1.43, "HSE06-D3(BJ)": -1.16, "rev-vdW-DF2": -1.24, "RPBE": -0.39, "ωB97M-V on a cluster": -1.07}, "agreement": "The slab's 3 methods with dispersion agree on the sign, and span 0.27 eV, or 19% of r²SCAN+rVV10's value. RPBE, without dispersion, has the same sign as r²SCAN+rVV10.", "zero_point_term_to_add_eV": {"r²SCAN+rVV10": 0.17}}, {"quantity": "reaction energy", "definition": "The energy of the products apart less that of the reactants apart. It's negative where the step releases energy. The surface after was relaxed from this path's end, and may not be in its lowest form.", "eV": {"r²SCAN+rVV10": -0.04, "HSE06-D3(BJ)": 0.03, "rev-vdW-DF2": -0.06, "RPBE": -0.39, "ωB97M-V on a cluster": 0.01}, "agreement": "The slab's 3 methods with dispersion lie on both sides of zero, and span 0.09 eV. RPBE, without dispersion, has the same sign as r²SCAN+rVV10.", "zero_point_term_to_add_eV": {"r²SCAN+rVV10": 0.06}}, {"quantity": "reaction energy to the lowest product found", "definition": "The same equation's energy, to the lowest product of a separate search over sites and conformers, which a learned potential proposed and DFT relaxed. No path to that product was calculated. This case's series take this value. Its route or site: by a relay. In it O70 is bonded to H102 and Si79; H102 is bonded to O70.", "eV": {"r²SCAN+rVV10": -0.12, "HSE06-D3(BJ)": -0.04, "rev-vdW-DF2": -0.15, "RPBE": -0.47}, "agreement": "The slab's 3 methods with dispersion agree on the sign, and span 0.11 eV, or 92% of r²SCAN+rVV10's value. RPBE, without dispersion, has the same sign as r²SCAN+rVV10."}, {"quantity": "reaction energy before anything leaves", "definition": "The energy of the path's end less that of the reactants apart.", "eV": {"r²SCAN+rVV10": -1.28, "HSE06-D3(BJ)": -1.08, "rev-vdW-DF2": -1.15, "RPBE": -0.42, "ωB97M-V on a cluster": -1.07}, "agreement": "The slab's 3 methods with dispersion agree on the sign, and span 0.20 eV, or 16% of r²SCAN+rVV10's value. RPBE, without dispersion, has the same sign as r²SCAN+rVV10.", "zero_point_term_to_add_eV": {"r²SCAN+rVV10": 0.16}}, {"quantity": "desorption energy of what leaves", "definition": "The energy of the products apart less that of the path's end. It includes the surface's relaxation afterwards, and no barrier to it was searched for.", "eV": {"r²SCAN+rVV10": 1.25, "HSE06-D3(BJ)": 1.12, "rev-vdW-DF2": 1.09, "RPBE": 0.03, "ωB97M-V on a cluster": 1.07}, "agreement": "The slab's 3 methods with dispersion agree on the sign, and span 0.16 eV, or 13% of r²SCAN+rVV10's value.", "zero_point_term_to_add_eV": {"r²SCAN+rVV10": -0.1}}], "notes": ["No rate is given, since the barrier or the vibrations that were calculated don't support one."], "states": {"about": "All of these are r²SCAN+rVV10's, unless a key names another method. An atom's number is its place in the cell, and a bonded neighbour is any atom within about 1.3 times the sum of the covalent radii, which at a saddle can be a mere contact. Energies count from the surface before the step, with any arriving gas far away. An imaginary wavenumber is from DFT's curvature along a direction that the optimiser's model gave, so its size is roughly a lower limit. Stiff vibrations are the harmonic ones above 1300 cm⁻¹, of the atoms around the reacting bonds alone. A slab's gap and edges are those of the whole thin slab at its k-points, surface states and underside included, so they aren't the material's own. Where a molecule has no bound empty level, its LUMO is a state of its box. The dipole is the whole cell's, and is positive where its positive end is on top. Bader's charges are from VASP's smooth valence density, in basins that critic2 found, and in tests lay up to 0.23 e from those of our DFT code (about 6% of Si's, and 10% of H's). ", "in_order": [{"state": "the surface before the step", "is": "a minimum", "lengths_Å": {"Si72–O70": 1.59}, "bonded_neighbours_Å": {"O70": "Si72 1.59, Si79 1.62", "Si72": "F94 1.56, F95 1.57, F97 1.58, O70 1.59"}, "bader_charges_e": {"O70": -1.62, "Si72": 3.28}, "gap_eV": {"r²SCAN+rVV10": 5.92, "HSE06-D3(BJ)": 7.06}, "band_edges_from_the_vacuum_eV": {"r²SCAN+rVV10": {"highest_filled": -8.3, "lowest_empty": -2.38}, "HSE06-D3(BJ)": {"highest_filled": -9.25, "lowest_empty": -2.19}}, "dipole_e_Å": -0.7, "angles_deg": {"Si72–O70–Si79": 143}}, {"state": "the first arriving gas", "is": "a molecule of HF", "lengths_Å": {"F99–H100": 0.92}, "stiff_vibrations_per_cm": [4055], "bonded_neighbours_Å": {"F99": "H100 0.92", "H100": "F99 0.92"}, "bader_charges_e": {"F99": -0.77, "H100": 0.77}, "homo_lumo_gap_eV": {"r²SCAN+rVV10": 9.72, "HSE06-D3(BJ)": 10.73}}, {"state": "the second arriving gas", "is": "a molecule of NH₃", "lengths_Å": {"N101–H102": 1.01}, "stiff_vibrations_per_cm": [1663, 1665, 3449, 3570, 3574], "bonded_neighbours_Å": {"N101": "H103 1.01, H102 1.01, H104 1.01", "H102": "N101 1.01"}, "bader_charges_e": {"N101": -1.23, "H102": 0.41}, "homo_lumo_gap_eV": {"r²SCAN+rVV10": 6.21, "HSE06-D3(BJ)": 6.75}}, {"state": "the adsorbed complex", "is": "a minimum off the path, the lowest that was found with the gas whole, which may lie at another site", "energy_eV": -1.43, "lengths_Å": {"N101–H100": 1.35, "F99–H100": 1.09, "N101–H102": 1.02, "F99–H93": 1.6, "H103–O78": 2.0}, "stiff_vibrations_per_cm": [1366, 1402, 1575, 1659, 1682, 3389, 3505, 3562], "bonded_neighbours_Å": {"O78": "Si74 1.65, Si71 1.69", "H93": "O92 0.99", "F99": "H100 1.09", "H100": "F99 1.09, N101 1.35", "N101": "H104 1.01, H102 1.02, H103 1.02, H100 1.35", "H102": "N101 1.02", "H103": "N101 1.02"}, "bader_charges_e": {"O78": -1.6, "H93": 0.71, "F99": -0.79, "H100": 0.67, "N101": -1.3, "H102": 0.5, "H103": 0.51, "sum over the atoms from the gas": 0.02}, "gap_eV": {"r²SCAN+rVV10": 6.11, "HSE06-D3(BJ)": 7.23}, "dipole_e_Å": -0.21}, {"state": "the path's start", "is": "a minimum", "energy_eV": -1.63, "lengths_Å": {"Si72–F99": 1.59, "N101–H100": 1.02, "O70–H102": 1.64, "F99–H100": 3.7, "N101–H102": 1.06, "Si72–O70": 1.81}, "bonded_neighbours_Å": {"O70": "Si79 1.62, Si72 1.81", "Si72": "F99 1.59, F94 1.61, F97 1.62, F95 1.66, O70 1.81", "F99": "Si72 1.59", "H100": "N101 1.02", "N101": "H100 1.02, H103 1.02, H104 1.03, H102 1.06", "H102": "N101 1.06"}, "bader_charges_e": {"O70": -1.59, "Si72": 3.3, "F99": -0.84, "H100": 0.53, "N101": -1.33, "H102": 0.59, "sum over the atoms from the gas": 0.03}, "gap_eV": {"r²SCAN+rVV10": 5.72, "HSE06-D3(BJ)": 6.86}, "dipole_e_Å": -1.06, "other_bonds_since_the_reactants": "O50–Si71 formed"}, {"state": "the saddle", "is": "a saddle", "energy_eV": -1.23, "lengths_Å": {"Si72–F99": 1.57, "N101–H100": 1.02, "O70–H102": 1.26, "F99–H100": 3.16, "N101–H102": 1.22, "Si72–O70": 2.61}, "angles_deg": {"H100–F99–Si72": 91, "O70–Si72–F99": 78, "F99–H100–N101": 106, "H102–N101–H100": 109, "N101–H102–O70": 173, "Si72–O70–H102": 97}, "stiff_vibrations_per_cm": [1368, 1506, 1535, 1673, 1698, 3396, 3477, 3543], "bonded_neighbours_Å": {"O70": "Si79 1.60", "Si72": "F94 1.57, F99 1.57, F97 1.57, F95 1.58", "F99": "Si72 1.57", "H100": "N101 1.02", "N101": "H100 1.02, H103 1.02, H104 1.02, H102 1.22", "H102": "N101 1.22"}, "bader_charges_e": {"O70": -1.51, "Si72": 3.29, "F99": -0.83, "H100": 0.48, "N101": -1.31, "H102": 0.6}, "gap_eV": {"r²SCAN+rVV10": 5.74, "HSE06-D3(BJ)": 6.83}, "dipole_e_Å": -0.44, "other_bonds_since_the_reactants": "O50–Si71 formed"}, {"state": "the path's end", "is": "a minimum", "energy_eV": -1.28, "lengths_Å": {"Si72–F99": 1.57, "N101–H100": 1.02, "O70–H102": 1.06, "F99–H100": 3.34, "N101–H102": 1.5, "Si72–O70": 2.96}, "stiff_vibrations_per_cm": [1318, 1648, 1667, 2044, 3421, 3517, 3553], "bonded_neighbours_Å": {"O70": "H102 1.06, Si79 1.61", "Si72": "F95 1.56, F99 1.57, F97 1.57, F94 1.57", "F99": "Si72 1.57", "H100": "N101 1.02", "N101": "H100 1.02, H103 1.02, H104 1.02", "H102": "O70 1.06"}, "bader_charges_e": {"O70": -1.52, "Si72": 3.29, "F99": -0.83, "H100": 0.46, "N101": -1.31, "H102": 0.66}, "gap_eV": {"r²SCAN+rVV10": 5.85, "HSE06-D3(BJ)": 6.93}, "dipole_e_Å": -0.48, "other_bonds_since_the_reactants": "O50–Si71 formed"}, {"state": "the surface after the step", "is": "a minimum", "lengths_Å": {"O70–H102": 0.96}, "stiff_vibrations_per_cm": [3816], "bonded_neighbours_Å": {"O70": "H102 0.96, Si79 1.64", "H102": "O70 0.96"}, "bader_charges_e": {"O70": -1.48, "H102": 0.68}, "gap_eV": {"r²SCAN+rVV10": 5.94, "HSE06-D3(BJ)": 7.05}, "band_edges_from_the_vacuum_eV": {"r²SCAN+rVV10": {"highest_filled": -8.02, "lowest_empty": -2.07}, "HSE06-D3(BJ)": {"highest_filled": -8.95, "lowest_empty": -1.9}}, "dipole_e_Å": -0.42}, {"state": "the first leaving gas", "is": "a molecule of NH₃", "lengths_Å": {"N101–H100": 1.01}, "stiff_vibrations_per_cm": [1664, 1665, 3450, 3571, 3573], "bonded_neighbours_Å": {"H100": "N101 1.01", "N101": "H104 1.01, H103 1.01, H100 1.01"}, "bader_charges_e": {"H100": 0.41, "N101": -1.23}, "homo_lumo_gap_eV": {"r²SCAN+rVV10": 6.21, "HSE06-D3(BJ)": 6.76}}, {"state": "the second leaving gas", "is": "a molecule of SiF₄", "lengths_Å": {"Si72–F99": 1.56}, "bonded_neighbours_Å": {"Si72": "F94 1.56, F99 1.56, F95 1.56, F97 1.56", "F99": "Si72 1.56"}, "bader_charges_e": {"Si72": 3.3, "F99": -0.82}, "homo_lumo_gap_eV": {"r²SCAN+rVV10": 10.51, "HSE06-D3(BJ)": 11.52}}]}, "structures": {"about": "Positions in Å of the reacting groups and the atoms that hold them, with the vacuum along +z. The minima and saddles are r²SCAN+rVV10's. The slab is periodic in its plane, so two bonded atoms may be printed a cell apart.", "the path's start": "O70 9.87 6.60 15.19; Si72 8.94 5.73 16.47; Si79 11.47 6.43 15.00; F94 7.65 6.60 16.03; F95 8.03 4.86 17.56; F97 9.35 4.35 15.72; F99 9.87 6.36 17.61; H100 8.11 9.09 15.84; N101 8.47 8.89 14.91; H102 9.09 8.03 14.97; H103 7.67 8.70 14.30; H104 8.96 9.72 14.55", "the saddle": "O70 9.76 6.65 15.04; Si72 8.45 5.55 17.01; Si79 11.35 6.47 14.93; F94 7.38 6.29 16.12; F95 7.62 4.86 18.16; F97 9.27 4.38 16.37; F99 9.36 6.60 17.75; H100 8.15 8.94 16.01; N101 8.42 8.73 15.05; H102 9.14 7.76 15.03; H103 7.56 8.54 14.53; H104 8.82 9.58 14.65", "the path's end": "O70 9.79 6.63 15.06; Si72 8.52 5.27 17.37; Si79 11.39 6.48 14.96; F94 7.44 6.00 16.50; F95 7.80 4.55 18.55; F97 9.38 4.22 16.59; F99 9.47 6.36 17.98; H100 8.10 8.86 16.24; N101 8.22 8.62 15.26; H102 9.23 7.53 15.14; H103 7.33 8.25 14.94; H104 8.37 9.49 14.77"}, "notes_on_the_results": {"doubts": ["At the path's start F99–H100 parted already. No saddle was located for that, and one may lie higher.", "One of the potential's lowest adsorbed complexes reacted as DFT relaxed it, by this step or another, so there may be a way with no barrier."]}, "run_times": ["search for the lowest product with the learned potential PET-MAD and D3(BJ), 4 runs (96 to 104 atoms): 282 to 661 s each on 16 vCPUs (AMD EPYC, Intel Xeon).", "relaxations with the learned potential PET-MAD and D3(BJ) (98 atoms): 510 s on 8 vCPUs (AMD EPYC).", "search for the step's paths with the learned potential PET-MAD and D3(BJ) (104 atoms): 7,035 s on 16 vCPUs (AMD EPYC).", "starts for a second search with the learned potential PET-MAD and D3(BJ) (104 atoms): 557 s on 8 vCPUs (AMD EPYC).", "searches for saddles and their ends with a learned potential, and not DFT (104 atoms): 150 s on one shared H100.", "first guesses at the step's saddles with the learned potential PET-MAD and D3(BJ) (100 atoms): 350 s on 16 vCPUs (Intel Xeon).", "relaxations with a learned potential, and not DFT (95 atoms): 41 s on one shared H100.", "checks of the proposed structures with the learned potential PET-MAD and D3(BJ) (100 atoms): 48 s on 8 vCPUs (AMD EPYC).", "search for adsorbed complexes with the learned potential PET-MAD and D3(BJ), 2 runs (104 atoms): 820 to 1,405 s each on 16 vCPUs (AMD EPYC, Intel Xeon).", "single points of a molecule or a capped cluster in HSE06-D3(BJ), ωB97M-V, r²SCAN+rVV10, in a triple-zeta basis, in PySCF, 5 runs (27 to 33 atoms): 251 to 492 s each on 16 vCPUs (AMD EPYC, Intel Xeon).", "single points of a molecule or a capped cluster in HSE06-D3(BJ), ωB97M-V, r²SCAN+rVV10, in a triple-zeta basis, in PySCF, 5 runs (2 to 24 atoms): 10 to 234 s each on 8 vCPUs (AMD EPYC, Intel Xeon)."]}